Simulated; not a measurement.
{"material": "amorphous Zr₅₈Ta₃₀Si₁₂ oxide", "nominal_atomic_percent": {"O": 68.25, "Si": 3.81, "Ta": 9.52, "Zr": 18.41}, "how_its_cells_were_made": "The learned potential PET-MAD-S 1.6 cooled 6 melts of about 104 atoms (starting temperature 4000 to 4500 K) at 88 to 99 K/ps, with its pressure corrected to DFT's, to 45% of their starting temperature, and then to 300 K in a few ps. VASP, in r²SCAN+rVV10 without spin, then relaxed each glass's atoms and volume at 0 K. Springs kept the hot anions from pairing. So fast a quench leaves more disorder than a real glass has, and the composition may really crystallise or unmix.", "cell": "Number 3 of 6. One cell's values scatter about the glass's.", "atoms_in_the_cell": {"O": 71, "Si": 4, "Ta": 10, "Zr": 19}, "structure": {"method": "A learned potential's quench, last relaxed in r²SCAN+rVV10 by our DFT code.", "cubic_cell_side_angstrom": 11.009, "positions_angstrom": {"O": [[9.16, 7.65, 4.31], [10.8, 4.07, 9.56], [0.64, 4.8, 4.09], [8.54, 10.78, 2.17], [10.1, 0.29, 6.19], [5.99, 4.53, 10.26], [5.26, 7.63, 8.75], [8.03, 4.5, 8.76], [5.25, 0.87, 9.1], [1.46, 10.6, 6.8], [2.4, 7.81, 7.2], [9.63, 3.21, 6.36], [8.15, 7.82, 8.29], [0.41, 1.77, 3.47], [0.85, 2.46, 5.75], [9.03, 10.5, 8.88], [2.83, 0.47, 3.19], [10.18, 3.59, 2.38], [1.04, 5.72, 0.89], [10.16, 5.52, 7.25], [0.24, 9.78, 9.99], [2.27, 9.54, 4.69], [2.18, 3.35, 8.49], [6.73, 0.57, 5.62], [4.11, 0.29, 6.23], [2.93, 6.53, 3.1], [7.41, 6.67, 10.63], [1.91, 0.57, 9.26], [3.76, 3.49, 2.37], [8.87, 4.88, 4.6], [10.76, 8.51, 7.86], [2.55, 9.15, 1.95], [6.52, 4.82, 3.56], [7.35, 8.24, 2.61], [1.57, 4.99, 6.62], [1.57, 6.24, 8.9], [6.88, 8.61, 5.09], [3.55, 6.03, 10.4], [3.57, 9.51, 8.47], [0.62, 7.32, 5.49], [4.3, 2.66, 7.37], [3.4, 0.86, 0.31], [2.57, 8.31, 10.5], [6.87, 3.15, 6.14], [7.13, 6.29, 6.0], [8.54, 4.36, 0.21], [9.58, 1.76, 0.42], [7.38, 1.67, 10.43], [7.13, 10.12, 10.72], [4.78, 5.6, 1.36], [10.92, 7.54, 2.31], [4.94, 2.01, 4.12], [4.01, 4.42, 5.26], [7.0, 2.49, 1.94], [4.97, 8.27, 0.89], [1.28, 2.9, 0.53], [9.15, 8.37, 0.7], [10.72, 10.07, 3.79], [5.68, 0.29, 1.7], [10.54, 1.85, 8.51], [8.85, 2.31, 4.15], [3.65, 3.58, 10.62], [4.56, 8.46, 5.97], [5.45, 6.99, 3.87], [7.93, 1.66, 8.04], [0.74, 0.2, 1.24], [8.45, 5.96, 2.29], [6.55, 9.99, 7.69], [10.21, 6.71, 10.01], [4.64, 9.52, 3.56], [4.05, 5.7, 7.88]], "Si": [[5.37, 8.47, 4.54], [3.07, 9.88, 3.31], [7.5, 5.12, 10.2], [4.59, 4.86, 10.94]], "Ta": [[7.58, 6.72, 4.01], [7.05, 0.19, 8.99], [3.2, 9.73, 6.67], [0.09, 1.94, 1.51], [5.37, 1.82, 5.85], [10.61, 3.29, 4.46], [3.37, 7.48, 8.85], [7.36, 0.8, 1.17], [0.52, 6.9, 7.32], [3.31, 4.33, 6.99]], "Zr": [[9.05, 2.7, 9.69], [9.51, 8.54, 9.6], [0.29, 3.64, 7.57], [3.51, 1.78, 9.43], [10.03, 6.28, 0.86], [8.45, 1.43, 5.99], [1.01, 6.67, 3.73], [4.16, 1.6, 2.18], [4.52, 5.02, 3.41], [9.42, 8.99, 2.77], [1.59, 4.62, 10.35], [8.17, 4.72, 6.59], [3.34, 7.31, 1.17], [1.95, 10.32, 10.95], [6.89, 8.31, 0.68], [0.01, 10.91, 8.27], [6.58, 8.05, 7.24], [0.74, 0.21, 4.91], [8.14, 3.91, 2.71]]}}, "density": {"method": "The volume that VASP's r²SCAN+rVV10 gave after the learned potential's quench.", "known_error": "It was 4% from the measured density (root mean square) in 45 oxide glasses and dense films.", "g_per_cm3": 5.96}, "thermal_conductivity": {"method": "Calculated by the harmonic theory of Allen and Feldman, in r²SCAN+rVV10 without spin, by our plane-wave PAW DFT code. That relaxed the cell's atoms again at its volume, to 0.003 eV/Å, and found its force constants by perturbation theory, at 500 eV and Γ. They were interpolated to 4×4×4 wavevectors, with the long-ranged forces of the Born charges. A mode's diffusivity sums its couplings to the others by the heat flux, and we gave that sum's delta function a Gaussian's standard deviation of 1.1 meV, which is four spacings of the lower half of the modes. The modes have Bose–Einstein statistics, and the structure is frozen at every temperature. Anharmonicity, the long free paths of sound waves, any electrons' heat and a film's interfaces are left out.", "known_error": "It usually reads low, and it failed its check on films. For about 55 bulk oxide glasses at room temperature, it gave a median 0.8 of the measured value, and 0.65 to 1.1 for eight in ten. About a quarter of those were measured as diffusivities, which we multiplied by our own heat capacities. For 19 oxide and nitride films the median was 0.8 too, but that range was 0.5 to 1.6, and it predicted the changes between one laboratory's films no better than assuming none. In–Zn and In–Ga–Zn oxides read 0.45 to 0.75, and no oxide of Hf or Zr could be checked. Other temperatures are nearly unchecked, and the cold values can be much lower still, as Si₃N₄'s was at 100 K.", "cautions": ["Some of these results are doubtful; see the notes after them."], "at_300_k_w_per_m_k": 0.876, "along_x_y_and_z_at_300_k_w_per_m_k": [0.84, 0.861, 0.927], "by_temperature_w_per_m_k": {"100 K": 0.439, "150 K": 0.605, "200 K": 0.725, "250 K": 0.813, "300 K": 0.876, "400 K": 0.958, "500 K": 1.01, "600 K": 1.03}, "notes_on_the_results": {"cautions": ["In this cell, some interpolated modes away from Γ are imaginary, and are left out."]}}, "dielectric_response": {"method": "Perturbation theory in r²SCAN+rVV10 by our DFT code, on a shifted 2×2×2 mesh, with the ions' part from the harmonic modes at Γ. One soft mode can dominate that part in a cell.", "known_error": "These weren't themselves checked against measurements. In 356 oxide cells both constants were a median 2% above those of a method in VASP, whose static constant erred by about 25% against measured oxides. That one was 1.6 to 1.8 times too high for five of nine films with much La or Zr, and only 0.4 to 0.6 of the four highest measured constants, those of Nb₂O₅, SrTa₂O₆, LaLuO₃ and a bismuth borate.", "electronic_dielectric_constant": 4.31, "static_dielectric_constant": 21.3, "mean_born_charges_e": {"O": -2.43, "Si": 3.53, "Ta": 5.79, "Zr": 5.3}}, "run_times": ["r²SCAN+rVV10 relaxation, perturbation theory with a field and Allen–Feldman sums in our DFT code (104 atoms): 644 s on 16 vCPUs (AMD EPYC)."]}